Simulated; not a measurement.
{"formula": "La2NiPdAs2", "space_group": "P-6m2", "property": "Bader charges", "method": {"name": "r²SCAN, with Bader's analysis of the density", "program": "our DFT code", "known_error": "In our tests on over 100 crystals, our DFT code's and VASP's mean charges of an element differed by 0.01 e in the median, and by about 0.3 e at most, in perchlorates, where our DFT code's match a calculation with all the electrons."}, "notes": ["Sites are numbered by element in the order of the structure's list, and are given only where an element's atoms differ by 0.05 e or more.", "A Bader charge is not an oxidation state: in a salt it's usually smaller, and in an alloy it also counts how the atoms share the space.", "Our own script averages the atoms' charges, and gives any maximum of the density on a bond between two like atoms of a non-metal or metalloid to those atoms.", "Electrons between the atoms, as in an electride, count as an atom's unless the density has a maximum there."], "values": {"mean_charges_e": {"La": 1.61, "Ni": -0.37, "Pd": -0.68, "As": -1.08}, "charges_of_unlike_sites_e": {"As1": -0.94, "As2": -1.22}, "mean_basin_volumes_Å3": {"La": 21.5, "Ni": 17.2, "Pd": 21.0, "As": 24.2}}, "structure": {"cell": {"a": 4.294, "c": 8.108}, "sites": [["La", "2g", 0, 0, 0.2466], ["Ni", "1c", "1/3", "2/3", 0], ["Pd", "1f", "2/3", "1/3", 0.5], ["As", "1d", "1/3", "2/3", 0.5], ["As", "1e", "2/3", "1/3", 0]], "relaxed_in": "r²SCAN", "starting_structure": "a calculated one from the Open Quantum Materials Database"}, "ground_state": {"method": "r²SCAN", "program": "our DFT code", "energy_above_hull_meV_per_atom": 48, "magnetic_order": "none"}, "run_times": {"this_property": ["Our DFT code, r²SCAN single point with Bader charges (6 atoms, 864 k-points): 32 s on 4 vCPUs (AMD EPYC)."]}}